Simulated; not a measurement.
{"material": "amorphous Al₅₇Si₃₇Zr₆ oxide", "family": "amorphous high-κ oxides", "design": {"base": "Al", "second": "Si", "second_percent": 37, "third": "Zr", "third_percent": 6, "fourth": null, "fourth_percent": 0, "nitrogen": 0}, "nominal_atomic_percent": {"Al": 20.99, "O": 63.17, "Si": 13.63, "Zr": 2.21}, "method": "One cell of this glass, which learned potentials quenched from the melt and DFT then relaxed. One cell's values scatter about the glass's. Springs kept the hot anions from pairing. So fast a quench leaves more disorder than a real glass has, and the composition may really crystallise or unmix. VASP then calculated the cells in r²SCAN+rVV10 at one k-point, without spin. A cell counts as relaxed if no force is over 0.15 eV/Å. A learned potential proposes how the ions follow a strain or a field, and directions in which it slides are pinned. That can leave one cell's modulus a fifth too high. The moduli are Voigt's averages, an upper bound. Neighbours are counted within 1.32 times the cation's usual distance to its three nearest anions, and their means are over the cations. The mean bond length averages each kind of bond's median. The formation energy is from the elements' crystals and molecules, whose runs had their own cutoff and k-meshes, with no correction. The electrons' responses are plain r²SCAN's. The spectrum is of independent electrons on a finer mesh, with the empty bands raised by HSE06's shift. Tauc's line is fitted where α is 30,000 to 200,000 per cm, and no gap is given where it ends well below the cells' lowest transitions. The index is at 633 nm, from ε∞ in a finite field, with that spectrum's dispersion.", "check_against_measurements": {"summary": "Against measurements on dense films and bulk glasses of oxides and oxynitrides, this method's mean error, and its root-mean-square error in a change, were: density 1% low and 5% (45 cases); Young's modulus 18% low and 21% (29 cases); index 1% high and 3% (34 cases); dielectric constant κ 3% low and 37% (76 cases); Tauc gap 13% low and 23% (31 cases, and 1 with no value). Over amorphous materials of all sorts, they were 1% high and 2% for 50 bond lengths, and 1% high and 13% for 53 coordination numbers. No formation energy or thermal conductivity was compared.", "properties": {"density": {"bar": "met", "least_change_taken_as_resolved": "12%"}, "Young's modulus": {"bar": "missed, with an error in a change of 21% (23% among films), against a bar of 11% and 64% for predicting no change", "least_change_taken_as_resolved": "26%"}, "refractive index": {"bar": "missed, with an error in a change of 4.1% among films, against a bar of 3.5% and 19% for predicting no change", "least_change_taken_as_resolved": "7%"}, "dielectric constant κ": {"bar": "missed, with an error in a change of 37% (45% among films), against a bar of 15% and 90% for predicting no change", "least_change_taken_as_resolved": "57%"}, "Tauc gap": {"bar": "missed, with an error in a change of 23%, against a bar of 9% and 39% for predicting no change", "least_change_taken_as_resolved": "26%"}, "mean bond length": {"bar": "missed, with an error in a change of 2.7% among films, against a bar of 2% and 22% for predicting no change", "least_change_taken_as_resolved": "4%"}, "mean coordination number": {"bar": "missed, with an error in a change of 13% (15% among films), against a bar of 10% and 69% for predicting no change", "least_change_taken_as_resolved": "17%"}}}, "atoms_in_the_cell": {"Al": 20, "O": 62, "Si": 14, "Zr": 2}, "density_g_per_cm3": 2.874, "youngs_modulus_gpa": 106.015, "mean_coordination": 4.306, "mean_bond_length_angstrom": 1.758, "formation_energy_ev_per_atom": -3.1, "static_dielectric_constant": 6.516, "refractive_index": 1.615, "tauc_gap_ev": 6.012, "bulk_modulus_gpa": 69.801, "shear_modulus_gpa": 42.513, "electronic_dielectric_constant": 2.571, "hse06_gap_between_levels_at_gamma_ev": 5.774, "failures": [], "structure_from_the_learned_potential": {"cubic_cell_side_angstrom": 10.688, "positions_angstrom": {"Al": [[10.35, 4.79, 10.484], [10.554, 7.968, 0.693], [5.16, 0.966, 2.831], [8.557, 5.665, 6.611], [0.204, 4.286, 7.799], [7.616, 2.028, 3.594], [7.962, 8.748, 6.864], [7.471, 6.045, 0.901], [7.301, 7.121, 4.241], [2.276, 2.366, 3.808], [6.044, 10.137, 4.959], [3.13, 7.238, 5.985], [7.449, 1.617, 0.43], [4.846, 1.911, 5.698], [8.472, 6.977, 9.358], [7.655, 9.28, 0.895], [6.053, 4.455, 6.536], [4.083, 2.681, 8.191], [10.546, 0.968, 4.07], [5.275, 10.196, 10.552]], "O": [[1.208, 0.128, 7.212], [7.737, 3.676, 3.174], [1.599, 7.596, 0.466], [6.591, 9.08, 7.869], [10.251, 5.304, 6.509], [2.668, 2.42, 1.436], [1.278, 1.497, 5.079], [5.352, 5.755, 7.469], [0.489, 3.544, 0.645], [1.718, 6.36, 2.839], [7.819, 7.683, 0.147], [5.799, 5.807, 0.877], [5.109, 9.923, 3.415], [2.657, 6.158, 7.34], [7.89, 6.219, 2.713], [2.498, 3.992, 4.327], [0.898, 0.807, 0.437], [0.768, 1.947, 2.825], [9.145, 1.381, 0.686], [9.178, 7.679, 4.53], [5.564, 2.721, 7.23], [4.632, 4.565, 2.874], [3.228, 5.574, 0.951], [4.538, 0.726, 1.053], [7.106, 8.794, 5.289], [5.014, 3.783, 5.21], [3.655, 1.734, 9.579], [3.568, 8.081, 2.098], [7.232, 2.817, 9.856], [10.075, 6.717, 10.183], [7.018, 10.656, 10.562], [9.431, 9.662, 6.922], [6.252, 1.238, 4.527], [5.76, 8.978, 1.104], [9.547, 3.956, 9.062], [3.657, 6.884, 9.402], [4.858, 3.377, 0.615], [9.694, 9.502, 0.413], [8.096, 9.288, 2.605], [7.608, 5.476, 9.706], [8.472, 7.159, 7.626], [7.263, 5.775, 5.446], [10.077, 4.86, 3.639], [0.857, 2.777, 7.391], [10.31, 7.769, 2.396], [0.967, 5.153, 9.154], [4.1, 8.446, 6.786], [8.994, 1.492, 4.392], [10.486, 9.971, 3.739], [6.738, 1.511, 2.091], [0.648, 8.668, 8.552], [1.522, 7.562, 5.408], [3.941, 6.18, 4.891], [3.88, 1.62, 3.917], [5.148, 0.024, 6.382], [10.061, 0.314, 9.03], [4.51, 9.911, 9.046], [3.706, 4.241, 8.777], [3.227, 1.925, 6.75], [5.821, 7.47, 3.389], [7.676, 4.271, 7.427], [8.964, 4.874, 1.082]], "Si": [[9.46, 8.828, 3.34], [1.057, 2.216, 1.233], [7.903, 3.999, 9.043], [1.617, 1.588, 6.683], [3.882, 2.118, 0.403], [10.664, 9.998, 7.882], [10.108, 0.349, 10.626], [8.764, 4.803, 2.76], [3.992, 5.731, 8.294], [5.06, 8.505, 2.512], [5.044, 9.484, 7.577], [4.638, 4.845, 1.306], [3.956, 4.706, 4.321], [2.58, 6.89, 1.622]], "Zr": [[0.37, 6.543, 4.247], [1.688, 7.03, 9.03]]}}, "structure_relaxed_by_dft": {"cubic_cell_side_angstrom": 10.679, "positions_angstrom": {"Al": [[10.353, 4.793, 10.476], [10.545, 7.957, 0.691], [5.152, 0.958, 2.833], [8.554, 5.658, 6.604], [0.215, 4.281, 7.799], [7.604, 2.021, 3.594], [7.952, 8.739, 6.852], [7.475, 6.045, 0.896], [7.289, 7.107, 4.237], [2.277, 2.36, 3.791], [6.028, 10.122, 4.956], [3.115, 7.244, 5.974], [7.443, 1.614, 0.436], [4.843, 1.908, 5.696], [8.468, 6.982, 9.344], [7.648, 9.274, 0.895], [6.058, 4.45, 6.527], [4.083, 2.684, 8.188], [10.539, 0.978, 4.074], [5.266, 10.18, 10.544]], "O": [[1.212, 0.124, 7.203], [7.72, 3.664, 3.144], [1.595, 7.58, 0.465], [6.584, 9.076, 7.864], [10.247, 5.301, 6.518], [2.671, 2.412, 1.456], [1.281, 1.503, 5.072], [5.358, 5.754, 7.457], [0.503, 3.55, 0.643], [1.712, 6.329, 2.832], [7.818, 7.683, 0.147], [5.806, 5.796, 0.873], [5.103, 9.906, 3.411], [2.655, 6.157, 7.329], [7.888, 6.217, 2.71], [2.493, 3.982, 4.33], [0.908, 0.807, 0.426], [0.758, 1.944, 2.822], [9.139, 1.38, 0.693], [9.16, 7.675, 4.527], [5.564, 2.72, 7.228], [4.626, 4.559, 2.872], [3.23, 5.565, 0.936], [4.533, 0.716, 1.057], [7.088, 8.778, 5.28], [5.008, 3.783, 5.21], [3.632, 1.742, 9.574], [3.553, 8.073, 2.102], [7.227, 2.814, 9.857], [10.064, 6.708, 10.172], [7.008, 10.647, 10.555], [9.417, 9.657, 6.904], [6.244, 1.228, 4.525], [5.753, 8.962, 1.1], [9.548, 3.954, 9.057], [3.67, 6.899, 9.389], [4.86, 3.365, 0.62], [9.693, 9.493, 0.412], [8.088, 9.288, 2.602], [7.614, 5.474, 9.7], [8.462, 7.157, 7.612], [7.259, 5.758, 5.439], [10.061, 4.848, 3.651], [0.865, 2.771, 7.393], [10.307, 7.765, 2.399], [0.979, 5.151, 9.152], [4.09, 8.444, 6.775], [8.985, 1.505, 4.401], [10.483, 9.972, 3.736], [6.732, 1.494, 2.095], [0.627, 8.664, 8.556], [1.512, 7.58, 5.395], [3.923, 6.182, 4.884], [3.88, 1.621, 3.919], [5.139, 0.027, 6.377], [10.041, 0.32, 9.016], [4.492, 9.915, 9.04], [3.704, 4.245, 8.769], [3.234, 1.924, 6.748], [5.814, 7.448, 3.381], [7.672, 4.269, 7.424], [8.973, 4.88, 1.081]], "Si": [[9.453, 8.829, 3.342], [1.057, 2.215, 1.233], [7.902, 3.994, 9.039], [1.625, 1.584, 6.675], [3.878, 2.11, 0.409], [10.649, 9.994, 7.87], [10.103, 0.349, 10.614], [8.756, 4.796, 2.755], [3.998, 5.737, 8.284], [5.052, 8.487, 2.509], [5.033, 9.481, 7.573], [4.64, 4.838, 1.3], [3.948, 4.704, 4.319], [2.573, 6.874, 1.619]], "Zr": [[0.365, 6.535, 4.244], [1.692, 7.034, 9.023]]}}, "run_times": ["melt and quench on the learned potential PET-MAD-S 1.6 (with VASP's single points, to correct its pressure), 6 runs (98 to 103 atoms): 5,318 to 6,305 s each on 4 vCPUs (AMD EPYC).", "r²SCAN+rVV10 relaxation in VASP, 6 runs (98 to 103 atoms): 208 to 470 s each on 16 vCPUs (AMD EPYC, Intel Xeon).", "r²SCAN response to a field in VASP, 4 runs (98 to 103 atoms): 832 to 1,337 s each on 16 vCPUs (AMD EPYC, Intel Xeon).", "r²SCAN response to a field in VASP (again, by damped steps, as the Born charges had missed their sum rule) (103 atoms): 1,535 s on 16 vCPUs (AMD EPYC).", "r²SCAN+rVV10 force constants in VASP, 4 runs (98 to 103 atoms): 454 to 701 s each on 16 vCPUs (AMD EPYC, Intel Xeon).", "r²SCAN+rVV10 elastic constants in VASP, 6 runs (98 to 103 atoms): 600 to 706 s each on 16 vCPUs (AMD EPYC, Intel Xeon).", "HSE06 levels in VASP, 4 runs (98 to 103 atoms): 85 to 200 s each on 16 vCPUs (AMD EPYC, Intel Xeon).", "r²SCAN optical spectrum in VASP, 4 runs (98 to 103 atoms): 466 to 618 s each on 16 vCPUs (AMD EPYC, Intel Xeon)."]}